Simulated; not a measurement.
{"formula": "SbO(PO4)", "space_group": "C2/c", "property": "Bader charges", "method": {"name": "r²SCAN, with Bader's analysis of the density", "program": "our DFT code", "known_error": "In our tests on over 100 crystals, our DFT code's and VASP's mean charges of an element differed by 0.01 e in the median, and by about 0.3 e at most, in perchlorates, where our DFT code's match a calculation with all the electrons."}, "notes": ["Sites are numbered by element in the order of the structure's list, and are given only where an element's atoms differ by 0.05 e or more.", "A Bader charge is not an oxidation state: in a salt it's usually smaller, and in an alloy it also counts how the atoms share the space.", "Our own script averages the atoms' charges, and gives any maximum of the density on a bond between two like atoms of a non-metal or metalloid to those atoms.", "The values leave out spin–orbit coupling.", "The remaining notes are on the crystal's structure and ground state.", "The gap in r²SCAN is typically 20 to 30% too narrow, by our tests."], "caution": "The crystal's structure or ground state is in some doubt; see the notes after the results.", "structure": {"cell": {"a": 6.793, "b": 8.09, "c": 7.059, "beta": 115.98}, "sites": [["Sb", "4a", 0, 0, 0], ["P", "4e", 0, 0.3322, 0.25], ["O", "4e", 0, 0.9097, 0.25], ["O", "8f", 0.0904, 0.2233, 0.1272], ["O", "8f", 0.1837, 0.4424, 0.4034]], "relaxed_in": "r²SCAN", "starting_structure": "a measured one from the Crystallography Open Database"}, "values": {"mean_charges_e": {"Sb": 3.24, "P": 3.91, "O": -1.43}, "charges_of_unlike_sites_e": {"O1": -1.22, "O2": -1.47, "O3": -1.49}, "mean_basin_volumes_Å3": {"Sb": 8.6, "P": 2.7, "O": 15.1}}, "ground_state": {"method": "r²SCAN", "program": "our DFT code", "energy_above_hull_meV_per_atom": 0, "magnetic_order": "none"}, "notes_on_the_results": {"notes": ["The remaining notes are on the crystal's structure and ground state.", "Learned potentials relaxed some other structures of this formula and put them higher, and DFT didn't calculate them, so one may still be lower."]}, "run_times": {"this_property": ["Our DFT code, r²SCAN single point with Bader charges (14 atoms, 245 k-points): 7 s on 16 vCPUs (Intel Xeon)."]}}